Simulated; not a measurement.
{"formula": "CaTe3O8", "space_group": "C2/c", "property": "orbital make-up of the electronic states", "method": {"name": "r²SCAN, with Löwdin's projections of the states", "program": "our DFT code", "known_error": "In our tests on 61 crystals, our DFT code and VASP agreed within 0.05 eV on a centre and 1 point on a share nine times in ten, but another choice of orbitals often changes a share by 10 to 60% of itself, and typically moves a centre by 0.1 eV, or by 0.3 for an early metal's d and 0.7 for a metal's p."}, "notes": ["Our DFT code projects the states on free atoms' orbitals, made orthogonal by Löwdin's method, and our own script averages over energy, so counts and shares are approximate.", "A shell's centre is the mean energy of the middle 80% of its filled states, over all its element's atoms, and its marks are the means around their 10% and 90% points. Its count includes its share of the bonds, so a formally empty shell has one too.", "What a shell has below the lowest energy that is counted, as in the 2s bands of N, O and F, is left out, so its count can be short.", "Energies are from the valence-band top, and states are counted down to −12 eV, or −17 for Te 5s. A shell may have gaps between its marks, so its centre is a mean and needn't be a level. Weight in a distant band can pull a mark far out, and the centre too.", "The shares of the highest filled and the lowest empty state are means over any states that are degenerate with them. Those within 0.3 eV can differ, since a flatter band nearby can outweigh that state.", "The rest of the states lies in shells that aren't named, such as most elements' outer s, or in no orbital, as between the atoms. Most metals' empty p shells aren't projected on, so their neighbours' counts and shares take in part of that weight.", "The empty d shell of Ca is projected on for the shares, and not for the counts.", "The d shell of Ca is wide enough to take in part of the neighbours' states, so its weight in the filled states can be too high.", "These states are calculated without spin–orbit coupling, which would split Te 5p.", "The remaining notes are on the crystal's structure and ground state.", "The gap in r²SCAN is typically 20 to 30% too narrow, by our tests."], "structure": {"cell": {"a": 12.578, "b": 5.691, "c": 10.031, "beta": 115.73}, "sites": [["Ca", "4e", 0, 0.4384, 0.25], ["Te", "4a", 0, 0, 0], ["Te", "8f", 0.2162, 0.0878, 0.8581], ["O", "8f", 0.0806, 0.2178, 0.662], ["O", "8f", 0.0988, 0.242, 0.1178], ["O", "8f", 0.1047, 0.0919, 0.4078], ["O", "8f", 0.1843, 0.3955, 0.9103]], "relaxed_in": "r²SCAN", "starting_structure": "a measured one from the Crystallography Open Database"}, "values": {"filled_shells": {"Te 5s": {"electrons_per_atom": 1.2, "centre_eV": -8.77, "lower_mark_eV": -11.5, "upper_mark_eV": -1.0}, "Te 5p": {"electrons_per_atom": 1.6, "centre_eV": -4.89, "lower_mark_eV": -7.3, "upper_mark_eV": -1.4}, "O 2p": {"electrons_per_atom": 5.0, "centre_eV": -2.82, "lower_mark_eV": -6.6, "upper_mark_eV": -0.9}}, "shares_within_0.3_eV_of_the_valence_band_top_percent": {"O 2p": 70, "Te 5p": 14, "Te 5s": 13, "the rest": 3}, "shares_within_0.3_eV_of_the_conduction_band_bottom_percent": {"O 2p": 32, "Te 5p": 30, "Te 5s": 21, "Ca 3d": 2, "the rest": 16}, "shares_of_the_highest_filled_state_percent": {"O 2p": 70, "Te 5p": 14, "Te 5s": 13, "the rest": 3}, "shares_of_the_lowest_empty_state_percent": {"O 2p": 32, "Te 5s": 23, "Te 5p": 22, "Ca 3d": 2, "the rest": 21}}, "ground_state": {"method": "r²SCAN", "program": "our DFT code", "energy_above_hull_meV_per_atom": 0, "magnetic_order": "none"}, "notes_on_the_results": {"notes": ["The remaining notes are on the crystal's structure and ground state.", "An estimate puts this formula's other structure higher. It rests on a stored DFT result in our DFT code's r²SCAN+rVV10, shifted by a fit to the scale of our DFT code's r²SCAN. Only the shift depends on a structure that a learned potential relaxed."]}, "run_times": {"this_property": ["Our DFT code, r²SCAN single point with density of states, 2 runs (24 atoms, 5×5×5 k-mesh, 12×12×12 k-mesh for the density of states): 76 to 82 s each on 16 vCPUs (AMD EPYC).", "Of these, the runs added for the analysis of the shells (methods run: r²SCAN) used 22 vCPU-minutes.", "Of these, the runs added for the analysis of the band edges (methods run: r²SCAN) used 20 vCPU-minutes.", "A calculation may also rest on runs that weren't added for it."]}}